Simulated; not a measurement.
{"formula": "Sr6Sb2AsSe", "space_group": "P2_1/c", "property": "Bader charges", "method": {"name": "r²SCAN+rVV10, with Bader's analysis of the density", "program": "our DFT code", "known_error": "In our tests on over 100 crystals, our DFT code's and VASP's mean charges of an element differed by 0.01 e in the median, and by about 0.3 e at most, in perchlorates, where our DFT code's match a calculation with all the electrons."}, "notes": ["A Bader charge is not an oxidation state: in a salt it's usually smaller, and in an alloy it also counts how the atoms share the space.", "Our own script averages the atoms' charges, and gives any maximum of the density on a bond between two like atoms of a non-metal or metalloid to those atoms.", "Electrons between the atoms, as in an electride, count as an atom's unless the density has a maximum there.", "The values leave out spin–orbit coupling."], "caution": "The crystal's structure or ground state is in some doubt; see the notes after the results.", "values": {"mean_charges_e": {"Sr": 1.37, "Sb": -2.2, "As": -2.15, "Se": -1.66}, "mean_basin_volumes_Å3": {"Sr": 23.6, "Sb": 66.5, "As": 48.5, "Se": 44.3}}, "structure": {"cell": {"a": 7.658, "b": 8.63, "c": 13.465, "beta": 124.36}, "sites": [["Sr", "4e", 0.108, 0.0544, 0.248], ["Sr", "4e", 0.2408, 0.6924, 0.066], ["Sr", "4e", 0.3883, 0.184, 0.0669], ["Sb", "4e", 0.2895, 0.0967, 0.748], ["As", "2a", 0, 0, 0], ["Se", "2d", 0.5, 0, 0.5]], "relaxed_in": "r²SCAN+rVV10", "starting_structure": "a calculated one from the Alexandria database"}, "ground_state": {"method": "r²SCAN+rVV10", "program": "our DFT code", "energy_above_hull_meV_per_atom": 112, "magnetic_order": "ferromagnetic", "kind_of_order_is_decided_in_this_method": false}, "notes_on_the_results": {"notes": ["The remaining notes are on the crystal's structure and ground state.", "DFT often gives a metal weak moments that the real one lacks, so this one's may not be real."]}, "run_times": {"this_property": ["Our DFT code, r²SCAN+rVV10 single point with Bader charges (20 atoms, 126 k-points, spin-polarised): 66 s on 16 vCPUs (AMD EPYC)."]}}